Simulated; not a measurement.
{"formula": "CaIrGe", "space_group": "P2_1/c", "property": "electric field gradients and quadrupole couplings", "method": {"name": "r²SCAN", "program": "dft", "known_error": "These runs use's own PAW data, which differ from the ground state's."}, "notes": ["The gradients are for atoms at rest. Vzz is the tensor's principal value of largest size. A coupling is the size of eQVzz/h, for the isotope's tabulated quadrupole moment Q (Stone, IAEA, INDC(NDS)-0833, 2021).", "Spin–orbit coupling is left out, which can move the gradients at and beside Ir. In our tests it moved some heavy elements' by next to nothing, and Bi's in Bi₂Se₃ by over half."], "caution": "Some of these results are doubtful; see the notes after them.", "structure": {"cell": {"a": 5.932, "b": 5.705, "c": 7.776, "beta": 114.71}, "sites": [["Ca", "4e", 0.2066, 0.1291, 0.3868], ["Ir", "4e", 0.3919, 0.6071, 0.3061], ["Ge", "4e", 0.2263, 0.6305, 0.5397]], "relaxed_in": "r²SCAN", "starting_structure": "a calculated one from the Alexandria database"}, "values": {"sites": {"Ca": {"Vzz_1e21_V_per_m2": -1.41, "asymmetry": 0.35, "isotope": "43Ca", "quadrupole_coupling_size_MHz": 1.39, "highest_NQR_line_MHz": 0.295}, "Ir": {"Vzz_1e21_V_per_m2": 18.0, "asymmetry": 0.87, "Vzz_axis": "at 83° to its shortest bond (to Ge)", "isotope": "191Ir", "quadrupole_coupling_size_MHz": 354, "highest_NQR_line_MHz": 198}, "Ge": {"Vzz_1e21_V_per_m2": -9.59, "asymmetry": 0.85, "isotope": "73Ge", "quadrupole_coupling_size_MHz": 45.5, "highest_NQR_line_MHz": 7.12}}}, "ground_state": {"method": "r²SCAN", "program": "dft", "energy_above_hull_meV_per_atom": 52, "magnetic_order": "none"}, "notes_on_the_results": {"notes": ["By Löwdin's projections in the DFT code, Ir's d orbitals hold 8.21 electrons, and dxy + dx²−y² − (dxz + dyz)/2 − dz² is −0.28, with z along the axis of Vzz. These counts move charge from anions to cations, so they compare only between sites with like neighbours, and to about 0.03 electron. A positive imbalance makes Vzz more positive, but uneven p orbitals, which aren't counted, often outweigh it.", "The gradient at Ir is less sure than the known error says.", "At Ca and Ge, a coarser mesh of k-points may change the gradient by up to a quarter, or by 0.04 × 10²¹ V/m² where it is small.", "Where the asymmetry is near 1, Vzz's sign and axis say little.", "The remaining notes are on the crystal's structure and ground state.", "Another structure of this formula, one from Alexandria in space group P4/nmm, lies 28 meV per atom below the crystal."]}, "run_times": {"this_property": ["r²SCAN single point with electric field gradients (12 atoms, 768 k-points): 88 s on 4 vCPUs (Intel Xeon).", "r²SCAN single point with electric field gradients on a coarser k-mesh as a check (12 atoms, 420 k-points): 65 s on 4 vCPUs (Intel Xeon).", "r²SCAN single point (12 atoms, 420 k-points): 14 s on 16 vCPUs (AMD EPYC).", "Together these used 14 vCPU-minutes."]}}